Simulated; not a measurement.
{"formula": "Cs3NaSn4", "space_group": "Cmcm", "property": "orbital make-up of the electronic states", "method": {"name": "r²SCAN, with Löwdin's projections of the states", "program": "our DFT code", "known_error": "In our tests on 61 crystals, our DFT code and VASP agreed within 0.05 eV on a centre and 1 point on a share nine times in ten, but another choice of orbitals often changes a share by 10 to 60% of itself, and typically moves a centre by 0.1 eV, or by 0.3 for an early metal's d and 0.7 for a metal's p."}, "notes": ["Our DFT code projects the states on free atoms' orbitals, made orthogonal by Löwdin's method, and our own script averages over energy, so counts and shares are approximate.", "A shell's centre is the mean energy of the middle 80% of its filled states, over all its element's atoms, and its marks are the means around their 10% and 90% points. Its count includes its share of the bonds, so a formally empty shell has one too.", "Energies are from the valence-band top, and states are counted down to −17 eV. A shell may have gaps between its marks, so its centre is a mean and needn't be a level. Weight in a distant band can pull a mark far out, and the centre too.", "The shares of the highest filled and the lowest empty state are means over any states that are degenerate with them. Those within 0.3 eV can differ, since a flatter band nearby can outweigh that state.", "The rest of the states lies in shells that aren't named, such as most elements' outer s, or in no orbital, as between the atoms. Most metals' empty p shells aren't projected on, so their neighbours' counts and shares take in part of that weight.", "The empty d shell of Cs isn't projected on, so the other atoms' shares take in part of that weight.", "These states are calculated without spin–orbit coupling, which would split Cs 5p and Sn 5p."], "values": {"filled_shells": {"Cs 5p": {"electrons_per_atom": 6.0, "centre_eV": -9.91, "lower_mark_eV": -10.2, "upper_mark_eV": -9.6}, "Sn 5s": {"electrons_per_atom": 1.6, "centre_eV": -6.12, "lower_mark_eV": -9.2, "upper_mark_eV": -3.3}, "Sn 5p": {"electrons_per_atom": 3.0, "centre_eV": -1.32, "lower_mark_eV": -5.8, "upper_mark_eV": -0.3}}, "shares_within_0.3_eV_of_the_valence_band_top_percent": {"Sn 5p": 91, "Sn 5s": 3, "the rest": 6}, "shares_within_0.3_eV_of_the_conduction_band_bottom_percent": {"Sn 5p": 69, "the rest": 30}, "shares_of_the_highest_filled_state_percent": {"Sn 5p": 89, "Sn 5s": 4, "the rest": 7}, "shares_of_the_lowest_empty_state_percent": {"Sn 5p": 70, "the rest": 30}}, "structure": {"cell": {"a": 7.397, "b": 17.272, "c": 10.967}, "sites": [["Cs", "4c", 0, 0.2387, 0.25], ["Cs", "8f", 0, 0.3891, 0.5535], ["Na", "4a", 0, 0, 0], ["Sn", "8f", 0, 0.1697, 0.6173], ["Sn", "8g", 0.2064, 0.951, 0.25]], "relaxed_in": "r²SCAN", "starting_structure": "a calculated one, made by putting other elements into a structure from the Materials Project or the Crystallography Open Database and relaxing it with the learned potential PET-OMat"}, "ground_state": {"method": "r²SCAN", "program": "our DFT code", "energy_above_hull_meV_per_atom": 0, "magnetic_order": "none"}, "notes_on_the_results": {"notes": ["The highest energy at which Cs 5p holds most of the states is −9.57 eV, and the next band begins 0.25 eV above that.", "The remaining notes are on the crystal's structure and ground state.", "At its size, the gap in r²SCAN is typically 20 to 40% too narrow, by our tests, and can be under half the real one."]}, "run_times": {"this_property": ["Our DFT code, r²SCAN single point with density of states (16 atoms, 48 k-points, 320-point k-mesh for the density of states): 47 s on 16 vCPUs (Intel Xeon)."]}}